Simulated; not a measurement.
{"formula": "Cu2ScGaO4", "space_group": "P-3m1", "property": "point defect", "of": {"defect": "Zr on Sc's site"}, "method": {"name": "DD-RSH-CAM supercell at one k-point, with the atoms held where r²SCAN left them after a search in PBEsol, and corrected for its size", "program": "VASP 6.6.1, with our DFT code for the band gap and the permittivities, and pydefect 0.10.1 for the correction", "known_error": "Seventeen donors' levels were 0.19 eV from measured ones on average, but the six deeper than 0.1 eV were 0.4 off and the worst 1.7."}, "notes": ["Charges from +1 to −1 were calculated, in a supercell of 96 atoms whose images lie 10.7 Å apart. There, at one mean-value k-point, away from Γ, VASP relaxed nine defect structures with PBEsol, and then, with r²SCAN, the best at each charge that the defect held. A relaxation stops, often at its first step in the second functional, once it is predicted to gain under 4 meV more in the first or 8 meV in the second, and that gain is counted. One that runs out of steps may have up to 50 meV left. The size correction (after Kumagai and Oba) uses a static permittivity of 7.4 to 13.1 by axis.", "VASP then ran DD-RSH-CAM on two of the defect's structures and on the perfect cell, with the atoms held. Those are the states that were stable in r²SCAN or might become so, with any other spin that lay lowest in PBEsol but that neither of the two could hold, and the hybrid hasn't tested any other charge. The valence-band top is the perfect cell's highest level, moved by r²SCAN's step from its k-point to the true top, and the gap of 3.3 eV is DD-RSH-CAM's by our DFT code. DD-RSH-CAM's share of exact exchange falls from 100% at short range to 18% at long range, which is the inverse of the crystal's electronic permittivity, and is half way between at 0.3 Å. In our tests DD-RSH-CAM gives Cu₂O its measured gap, but makes those of CuCl, CuBr and CuI 0.5 to 0.8 eV too wide.", "Only the nearest neighbours are listed, so longer bonds may be left out.", "A shallow level's depth isn't the hybrid's own, since the model takes its mass and permittivity from the study in r²SCAN.", "The remaining notes are on the crystal's structure and ground state.", "r²SCAN binds monovalent Cu in oxides too weakly against divalent Cu and the metal, by about 0.1 eV for each Cu atom in our test against measurement. So it makes Cu₂O unstable against CuO and Cu, though the real one is stable.", "r²SCAN puts Cu's and Ag's filled d levels too high, so such a compound's gap is typically 0.8 to 1.5 eV too narrow, and can close."], "caution": "Some of these results are doubtful; see the notes after them.", "structure": {"cell": {"a": 3.092, "c": 11.411}, "sites": [["Cu", "2d", "1/3", "2/3", 0.2538], ["Sc", "1a", 0, 0, 0], ["Ga", "1b", 0, 0, 0.5], ["O", "2d", "1/3", "2/3", 0.0937], ["O", "2d", "1/3", "2/3", 0.4154]], "relaxed_in": "r²SCAN", "starting_structure": "a calculated one from the Open Quantum Materials Database"}, "values": {"host_band_gap_eV": 3.27, "stable_charges": [1, 0], "transition_levels": [{"charges": "+1/0", "above_valence_band_eV": 3.21, "below_conduction_band_eV": 0.06, "kind": "shallow donor"}]}, "ground_state": {"method": "r²SCAN", "program": "our DFT code", "energy_above_hull_meV_per_atom": 38, "magnetic_order": "none"}, "notes_on_the_results": {"notes": ["As the Fermi level rises through the gap, the defect's charge goes from +1 to 0. (+1/0) is shallow: no deeper state of its electron was found, and a hydrogen-like model with a calculated band mass of 0.5 free-electron masses binds it by roughly 0.058 eV. No negative state was found to be stable in the gap.", "Counting from the valence-band top, the study from r²SCAN's energies, in HSE06's gap of 2.5 eV, has (+1/0) shallow, about 0.058 eV from the conduction-band bottom by a hydrogen-like model.", "At a charge of +1, it has 6 O at 2.08 Å, where Sc had 6 O at 2.08 Å.", "In DD-RSH-CAM some of the charge is in a band at a charge of 0, so that state is left out.", "Where Zr has a partly filled d or f shell, its levels are less sure, since its structures and spins come from semilocal functionals, and a hybrid too can misplace such a shell. At a charge of −1 the extra electrons spread widely from each of the search's usual starting structures that settled in PBEsol, whose conduction band lies too low. So three distorted starting structures were relaxed again at a k-point where that band lies 0.72 eV higher. None gave a settled structure with those electrons localised in the gap. A DX centre isn't ruled out.", "These further numbers aren't settled. A state at a charge of 0 isn't counted, since some of the charge is in a band. If it is counted, then by DD-RSH-CAM's own states, at +1 and 0, (+1/0) lies 0.02 eV below the conduction-band bottom. The energy of so spread an electron depends on the cell. At its one k-point, the perfect crystal's lowest empty level lies 0.44 eV above the conduction-band bottom, and the electron gains up to 0.31 eV by exchange with itself."]}, "run_times": {"this_property": ["Our DFT code, r²SCAN DFPT permittivity and Born charges with their ground state (8 atoms, 225 k-points, further k-points of its own for the field's response): 8 s on 16 vCPUs (AMD EPYC).", "Our DFT code, RPA@r²SCAN dielectric matrix at one q-point with its ground state (8 atoms, 9 k-points, 848 empty bands, 150 eV screening cutoff): 19 s on 4 vCPUs (Intel Xeon).", "Our DFT code, DD-RSH-CAM single point (8 atoms, 225 k-points): 43 s on 16 vCPUs (Intel Xeon).", "Our DFT code, DD-RSH-CAM's screened stand-in single point with band energies (8 atoms, 225 k-points, bands at 3 k-points): 63 s on 16 vCPUs (Intel Xeon).", "Our DFT code, r²SCAN single point (8 atoms, 144 k-points): 5 s on 4 vCPUs (AMD EPYC).", "Our DFT code, HSE06 single point with band energies (8 atoms, 225 k-points, bands at 3 k-points): 69 s on 16 vCPUs (AMD EPYC).", "Our DFT code, r²SCAN single point with band energies (8 atoms, 225 k-points, bands at 4 k-points): 9 s on 4 vCPUs (AMD EPYC).", "Our DFT code, r²SCAN DFPT Γ-point phonons, permittivity and Born charges with their ground state (8 atoms, 225 k-points, further k-points of its own for the field's response): 17 s on 16 vCPUs (AMD EPYC).", "pydefect, finite-size charge corrections, 9 runs: 2 to 3 s each on 4 vCPUs, summing to 19 s.", "Its runs, timed or not, include those on the perfect crystal, and the semilocal search for the defect's structures."]}}